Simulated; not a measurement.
{"title": "The binding of Ti–Ti pairs in Mo", "host": {"structure": "body-centred cubic", "space_group": "Im-3m (229)", "sites_in_the_supercell": 108, "its_shortest_side_Å": 13.4}, "method": "Plane-wave PAW DFT in VASP 6.6.1, at 0 K and with no zero-point energy, in one periodic supercell of the ideal crystal. The learned potential PET-MAD proposed starts, and r²SCAN relaxed them. PBEsol and RPBE are single points on those structures, scaled to each one's own volume, and might themselves prefer others. All three share r²SCAN's corrections for a denser k-mesh and for elastic images. Relaxations were at a fixed lattice, at 420 eV on a 2×2×2 Γ-centred mesh. The pairs' began shaken, and any symmetry that they nearly ended with was then made exact. The guests' values are from final single points at 500 eV, on a 3×3×3 Γ-centred mesh, with Gaussian smearing of 0.2 eV extrapolated to none. The denser mesh is 5×5×5 Γ-centred, with r²SCAN's density held, so VASP warns of its stress and forces, which aren't used. The potential relaxed 16 placings of the pair, and r²SCAN 4 of those: the nearest few, and the potential's lowest. So a lower form, or a bound one further apart, can have been missed. Alone, Ti was first relaxed without spin, and then given a starting moment in the final point. No lone moment over 0.15 μB lasted, and the pairs ran without spin. A run with spin began with a few cycles of PBEsol+U, which aren't meant to converge, so that its moments started full. No value has a U.", "definitions": "A binding energy is the total energy of the two lone guests' cells, less that of the pair's cell and the perfect one, so it's positive where they attract. It's corrected for each cell's elastic energy with its periodic images, by point dipoles in an anisotropic continuum, from r²SCAN's stresses and stiffness in all three methods. Each guest is on the site that r²SCAN found lowest for it alone, of those listed as tried, and may shift in a pair. Only the lowest place of each sort is given, and another, such as a second kind of void, can lie within 0.03 eV. The host lacks only the atoms that the guests replace. No further vacancy, antisite or third guest takes part, and nothing precipitates, though any of those may lie far lower. Spins are collinear, with no spin–orbit coupling. A relaxation volume is that by which the free crystal would swell, and a moment is that in the atom's own sphere. A guest's neighbours are the host's atoms up to 0.35 Å beyond its nearest. A lone guest's offset of under 0.1 Å from its site may only be left from a shaken start.", "lab_check": "Pairs of two substitutional guests narrowly missed one of our marks against measurements. For five first-neighbour pairs of In in Cu and Ag, measured by perturbed angular correlation (tabulated by Baumvol et al., Phys. Rev. B 22, 5115), r²SCAN's mean error is 0.032 eV, or 29% of their mean binding, where the mark was 30%. But its mean error in their differences is 78% of the mean difference, where the mark was 70%. The sign is right in those five, and in five of six others of In in Ag (measured by Sternik and Królas). The sixth, In–Mn, attracts in the lab, while r²SCAN finds next to no binding. No other host, and no non-metal guest, was checked.", "known_errors": "The cell's size is probably the largest error. Going from 108 to 256 atoms moved r²SCAN's binding energy of the closest pair by 0.004 eV (2%) for Al–Al in Cu and 0.005 (10%) for Cu–Cu in Al, but by 0.08 (48%) for Ti–O in Al, whose greatest fell by 0.06 (60%). So one of under about 0.1 eV may be the cell's, even where the methods agree. Relaxing at the coarser settings can leave 0.02 eV, which is 20% of a weak binding of 0.1 eV. In five cases, denser meshes moved r²SCAN's by up to 0.024 eV (at most 14% of a case's largest), and the other two methods', with the shared correction, by up to 0.04 (at most 42%). In two, a higher cutoff with harder datasets moved them by up to 0.008 eV (5%). Those tests moved a lone guest's relaxation volume by up to 1.3 Å³ (20%). A harder search with the same potential, from another seed, found no lower pair in 6 of 6 cases. All these tests were in Al or Cu, but for one of the self-consistent mesh in Mo. Halving the smearing moves a binding energy by 0.005 eV on average (5% of a weak one), and by up to 0.025. No second code has repeated these values.", "host's_volume_per_atom_Å³": {"r²SCAN": 15.7, "PBEsol": 15.36, "RPBE": 16.04}, "lone_guests_in_r²SCAN": {"Ti": {"site": "in place of Mo", "neighbours_Å": "8 Mo at 2.75", "off_its_site_Å": 0.0, "Bader_charge": 1.21, "moment_μB": 0.0, "relaxation_volume_Å³": -0.2, "principal_elastic_dipoles_eV": [-0.3, -0.3, -0.3]}}, "pairs": [{"distance_Å": 2.79, "binding_energy_eV": {"r²SCAN": -0.235, "PBEsol": -0.212, "RPBE": -0.205}, "of_which_the_corrections_eV": {"for_images": 0.0, "to_the_densest_mesh": 0.002}, "r²SCAN": {"their_sites'_distance_Å": 2.73, "shared_neighbours": 0, "change_in_relaxation_volume_Å³": 0.2, "host's_largest_move_Å": 0.02, "first Ti": {"neighbours_Å": "1 Mo at 2.72, 3 Mo at 2.74, 3 Mo at 2.75", "off_its_site_Å": 0.03, "Bader_charge": 1.16}, "second Ti": {"neighbours_Å": "1 Mo at 2.72, 3 Mo at 2.74, 3 Mo at 2.75", "off_its_site_Å": 0.03, "Bader_charge": 1.16}}}, {"distance_Å": 3.14, "binding_energy_eV": {"r²SCAN": -0.109, "PBEsol": -0.102, "RPBE": -0.094}, "of_which_the_corrections_eV": {"for_images": 0.0, "to_the_densest_mesh": -0.003}, "r²SCAN": {"their_sites'_distance_Å": 3.15, "shared_neighbours": 4, "change_in_relaxation_volume_Å³": 0.2, "host's_largest_move_Å": 0.03, "first Ti": {"neighbours_Å": "8 Mo at 2.75", "off_its_site_Å": 0.01, "Bader_charge": 1.2}, "second Ti": {"neighbours_Å": "8 Mo at 2.75", "off_its_site_Å": 0.01, "Bader_charge": 1.2}}}, {"distance_Å": 4.47, "binding_energy_eV": {"r²SCAN": -0.054, "PBEsol": -0.045, "RPBE": -0.042}, "of_which_the_corrections_eV": {"for_images": 0.0, "to_the_densest_mesh": 0.001}, "r²SCAN": {"their_sites'_distance_Å": 4.46, "shared_neighbours": 2, "change_in_relaxation_volume_Å³": 0.1, "host's_largest_move_Å": 0.02, "first Ti": {"neighbours_Å": "4 Mo at 2.74, 4 Mo at 2.75", "off_its_site_Å": 0.0, "Bader_charge": 1.2}, "second Ti": {"neighbours_Å": "4 Mo at 2.74, 4 Mo at 2.75", "off_its_site_Å": 0.0, "Bader_charge": 1.2}}}, {"distance_Å": 5.24, "binding_energy_eV": {"r²SCAN": -0.029, "PBEsol": -0.021, "RPBE": -0.019}, "of_which_the_corrections_eV": {"for_images": 0.0, "to_the_densest_mesh": 0.001}, "r²SCAN": {"their_sites'_distance_Å": 5.23, "shared_neighbours": 0, "change_in_relaxation_volume_Å³": 0.1, "host's_largest_move_Å": 0.02, "first Ti": {"neighbours_Å": "5 Mo at 2.74, 3 Mo at 2.75", "off_its_site_Å": 0.0, "Bader_charge": 1.2}, "second Ti": {"neighbours_Å": "5 Mo at 2.74, 3 Mo at 2.75", "off_its_site_Å": 0.0, "Bader_charge": 1.2}}}], "greatest_binding_energy_of_these_eV": {"r²SCAN": -0.029, "PBEsol": -0.021, "RPBE": -0.019}, "the_methods'_agreement": {"the_closest_form": "repels in r²SCAN, PBEsol and RPBE", "each_method's_lowest_form": "repels in r²SCAN and PBEsol; is within 0.02 eV of no binding in RPBE", "methods_that_prefer_another_form_than_r²SCAN's_by_over_0.02_eV": "none"}, "atoms_near_r²SCAN's_lowest_pair_Å": "Ti 0.00 0.00 0.00; Ti 1.58 1.58 4.74; Mo 1.58 -1.58 -1.58; Mo -1.58 1.58 -1.58; Mo 1.58 1.58 -1.58; Mo -0.01 3.16 6.32; Mo -0.01 -0.01 6.32; Mo 3.16 -0.01 6.32; Mo 3.16 3.16 3.15; Mo -1.58 -1.58 1.59; Mo 3.16 3.16 6.32; Mo -1.59 -1.59 -1.58; Mo -0.01 3.16 3.15; Mo 3.16 -0.01 3.15; Mo -1.59 1.59 1.59; Mo 1.59 -1.59 1.59; Mo 1.58 1.58 1.59; Mo -0.01 -0.01 3.14; Mo 0.00 0.00 -3.15; Mo 1.58 1.58 7.88; Mo 0.00 -3.15 0.00; Mo 1.58 4.72 4.73; Mo -3.15 0.00 0.00; Mo 4.72 1.58 4.73; Mo 3.15 0.00 0.00; Mo 0.00 3.15 0.00; Mo -1.57 1.58 4.74; Mo 1.58 -1.57 4.74", "run_times": ["a reference's energy against its size, by r²SCAN in VASP (1 atoms): 62 s on 32 vCPUs (AMD EPYC).", "a reference's energy against its size, by PBEsol in VASP (1 atoms): 46 s on 32 vCPUs (AMD EPYC).", "a reference's energy against its size, by RPBE in VASP (1 atoms): 48 s on 32 vCPUs (AMD EPYC).", "a relaxation by r²SCAN at the quick settings, in VASP, 6 runs (108 atoms): 2,053 to 6,341 s each on 32 vCPUs (AMD EPYC).", "the strained host, for its stiffness, by r²SCAN in VASP, 6 runs (1 atoms): 311 to 1,766 s each on 32 vCPUs (AMD EPYC).", "tests of the perfect cell for a distortion and a moment, by r²SCAN in VASP (108 atoms): 12,443 s on 32 vCPUs (AMD EPYC).", "a single point by r²SCAN at the final settings, and on a denser mesh with its density held, in VASP, 6 runs (108 atoms): 4,574 to 12,907 s each on 32 vCPUs (AMD EPYC, Intel Xeon).", "a search with the learned potential PET-MAD, 2 runs: 32 to 44 s each on 8 vCPUs (AMD EPYC, Intel Xeon).", "a single point by PBEsol at the final settings, in VASP, 6 runs (108 atoms): 753 to 2,479 s each on 32 vCPUs (AMD EPYC, Intel Xeon).", "a single point by RPBE at the final settings, in VASP, 6 runs (108 atoms): 816 to 2,115 s each on 32 vCPUs (AMD EPYC, Intel Xeon)."]}